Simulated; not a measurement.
{"material": "amorphous SiO₂/largely crystalline HfO₂ with an oxide layer of 50% Sr and 50% Y", "family": "dipole layers between amorphous silica and largely crystalline hafnia", "design": {"dopant": "Sr", "codopant": "Y", "share": 50}, "added_cations_1e14_per_cm2": {"Sr": 3.63, "Y": 3.63}, "method": "Learned potentials made this structure. NEP89 quenched the two films, and PET-MAD relaxed them, and then, with every mass set to 25 u, melted the middle of the stack at 5000 K, held it at 3200 K for 4.5 ps, cooled it to 1400 K in 9 ps and then to 100 K, and relaxed it. r²SCAN at 500 eV (PAW, Γ point, dipole correction) then relaxed it for up to 12 steps, towards 0.12 eV/Å. Atoms tagged 0 stayed where the potentials put them, and those tagged 2 moved as one body. The undoped stacks' and crystalline oxides' values were calculated beforehand in the DFT code, with the same PAW files. A threshold shift is the vacuum step of a blank, which is the same stack with a layer of HfO₂, less this stack's.", "check_against_measurements": "This method missed its check: for six elements, differences between mean shifts were 0.32 V off, where 0.25 was allowed and predicting no change gives 0.44. That supports a large change's direction, and not its size. The other quantities are unchecked. Measured with Sr alone, in other stacks: the most negative of five caps of unknown dose (Kirsch et al., Applied Physics Letters, 2008), whose shifts were 0.25 to 0.6 V in size (Sivasubramani et al., VLSI Symposium 2007). Measured with Y alone, in other stacks: −0.14 V for 0.1 nm of its oxide, and −0.22 V for 0.7 nm (Zheng et al., IEEE Transactions on Electron Devices, 2022).", "limits": "There is no silicon channel, gate metal or fixed charge, and the layer was put at the interface by hand. The potentials have no explicit long-range electrostatics. PET-MAD's energies favour large dipoles more than r²SCAN's do, so it probably exaggerates differences between layers. The slab's free faces can set its gap. The melt's height is fixed by an assumed volume for each oxide, which the added thickness mostly repeats.", "note": "This is one small glass. Its step scatters from glass to glass by 0.6 to 1.2 V, depending on the layer, so only the mean of many is a prediction. A state's shares are as the DFT code divides it among the atoms, and another division would give other shares.", "zero_of_the_shifts": "The blank only adds HfO₂ to HfO₂, which should shift nothing, yet its vacuum step lies 0.26 ± 0.05 V from that of the stack with no layer, for an unknown cause. So the zero of these shifts is unsure by about that much, and those from the blank were mostly more negative than the measured ones.", "threshold_shift_of_all_cells_V": {"mean": -0.611, "standard_error": 0.078, "cells": 128, "mean_from_the_stack_with_no_layer": -0.346}, "r2SCAN": {"vacuum_step_hafnia_less_silica_eV": -0.32, "slab_gap_eV": 3.818, "highest_filled_state_shares": {"O": 0.95, "Si": 0.0, "Hf": 0.04, "Sr": 0.0, "Y": 0.0}, "lowest_empty_state_shares": {"O": 0.51, "Si": 0.05, "Hf": 0.11, "Sr": 0.29, "Y": 0.03}, "threshold_shift_V": -1.288, "largest_force_left_eV_per_angstrom": 0.1, "dopants": {"Sr": {"effective_coordination_number": 4.55, "oxygen_bond_angstrom": 2.47, "share_of_its_oxygens_on_Si": 0.63, "share_of_its_oxygens_on_Hf": 0.37}, "Y": {"effective_coordination_number": 5.23, "oxygen_bond_angstrom": 2.25, "share_of_its_oxygens_on_Si": 0.56, "share_of_its_oxygens_on_Hf": 0.5}}, "Si_O_Si_bridges": 40, "oxygens_on_one_Si": 15, "O_O_bonds": 0}, "structure_from_the_learned_potentials": {"cell_angstrom": [10.5, 10.5, 29.0], "elements": "O O O Si O Si O Si O O O Si Si O Si O Si O O Si O O O Si Si O O O Si Si O Si O Si O Si O Si O Si O O Si O Si O O O O Si O O O O O O O O O O Si O Si O Si O O O O O Si O Hf Hf O Hf O O O O O O Hf O Hf Hf O Hf O Hf O O O O O Hf Hf Hf O O Hf O Hf O O O O Hf Hf O O O Hf O O O Hf O O Hf O O O Hf O O O O O O Hf O Hf O O O Hf O O Hf O O Hf O Sr O Sr Sr Sr O O Y O O Y Y O O O O Y O", "tags": "111010011010001111101001000000111001010101100100101101010011110010001110222112122122121111221112111212121121212122121122212221212111212212121221111111111111111111", "positions_angstrom": [[2.321, 5.572, 9.696], [6.231, 3.76, 11.238], [4.512, 0.293, 9.767], [3.048, 6.274, 8.434], [2.37, 6.01, 12.513], [3.704, 4.766, 5.969], [3.866, 1.414, 7.479], [5.066, 9.205, 11.345], [6.136, 8.576, 12.561], [5.513, 8.206, 5.354], [3.017, 10.015, 15.022], [8.765, 9.824, 6.287], [5.03, 0.634, 8.296], [2.208, 0.648, 5.53], [1.005, 4.002, 14.827], [4.678, 10.458, 12.325], [5.661, 7.376, 9.011], [3.949, 7.367, 14.082], [8.204, 1.853, 9.933], [8.962, 6.721, 6.478], [1.765, 5.808, 17.974], [8.94, 5.704, 7.758], [10.147, 10.12, 5.442], [0.779, 5.916, 12.475], [7.987, 1.631, 8.274], [7.657, 6.452, 5.508], [0.04, 3.918, 8.915], [5.44, 9.821, 7.405], [5.764, 9.775, 5.798], [8.961, 4.293, 8.554], [2.024, 3.12, 10.598], [7.56, 7.793, 12.706], [0.33, 10.099, 12.409], [3.611, 1.467, 5.879], [2.461, 5.691, 5.366], [3.749, 6.83, 12.578], [8.666, 0.412, 7.477], [2.528, 9.697, 16.554], [1.766, 6.825, 7.613], [0.568, 10.05, 9.037], [6.324, 6.992, 7.552], [8.212, 4.418, 9.967], [6.152, 5.439, 11.365], [6.371, 1.542, 8.346], [6.106, 6.777, 5.946], [9.134, 10.179, 17.902], [8.414, 3.063, 7.624], [5.112, 5.533, 5.543], [2.42, 4.621, 15.236], [1.471, 6.856, 6.004], [5.968, 8.638, 10.008], [8.618, 8.628, 11.772], [4.819, 0.511, 5.202], [4.822, 5.641, 12.247], [8.879, 8.308, 6.883], [5.925, 6.031, 9.883], [3.632, 4.993, 7.59], [3.628, 3.132, 5.557], [0.247, 7.428, 12.353], [1.003, 2.568, 14.024], [10.234, 8.805, 11.673], [3.86, 8.052, 11.49], [1.202, 9.896, 5.949], [1.726, 8.403, 5.469], [7.782, 3.154, 10.937], [1.096, 9.805, 7.553], [4.09, 7.516, 8.633], [7.354, 10.024, 5.47], [8.464, 2.894, 12.321], [0.307, 4.992, 11.237], [1.234, 4.374, 10.01], [10.402, 6.494, 5.736], [4.111, 9.39, 23.364], [9.368, 9.386, 23.376], [5.258, 0.638, 23.798], [2.96, 9.417, 19.676], [4.229, 4.127, 19.99], [0.332, 2.386, 21.979], [4.449, 5.654, 17.931], [5.583, 5.889, 21.979], [5.254, 4.14, 23.793], [7.019, 5.762, 18.072], [4.107, 5.887, 23.363], [8.114, 2.386, 21.793], [5.642, 0.696, 18.115], [1.449, 0.638, 22.261], [6.952, 4.109, 20.14], [0.462, 7.512, 18.073], [9.64, 2.389, 18.063], [8.4, 5.937, 19.638], [0.334, 9.387, 21.98], [8.109, 5.889, 21.792], [1.751, 0.728, 20.157], [1.683, 4.219, 20.071], [5.282, 7.794, 16.344], [1.444, 7.636, 22.257], [5.653, 4.075, 18.586], [3.121, 2.335, 19.647], [6.971, 7.534, 20.107], [2.818, 0.642, 23.736], [0.375, 0.729, 18.523], [0.011, 7.632, 23.791], [3.012, 5.867, 19.636], [5.253, 7.638, 23.794], [9.296, 0.358, 15.009], [10.439, 3.952, 16.078], [8.072, 0.638, 23.754], [5.767, 7.438, 18.248], [4.108, 2.387, 23.366], [1.752, 7.462, 20.134], [2.857, 5.884, 21.774], [9.506, 0.698, 20.107], [1.445, 4.136, 22.258], [2.863, 9.398, 21.776], [6.704, 9.272, 18.22], [5.589, 9.39, 21.984], [8.328, 2.363, 19.68], [9.476, 4.122, 19.888], [2.814, 4.139, 23.732], [9.366, 2.383, 23.375], [0.329, 5.884, 21.975], [9.845, 7.912, 16.482], [8.068, 7.638, 23.749], [6.699, 4.138, 22.275], [0.011, 4.134, 23.793], [6.982, 2.469, 18.023], [2.861, 2.385, 21.775], [6.233, 0.267, 16.094], [2.815, 7.64, 23.726], [6.921, 0.706, 19.967], [8.254, 9.496, 19.631], [9.715, 5.754, 18.024], [9.363, 5.884, 23.374], [3.706, 9.998, 17.645], [8.068, 4.137, 23.749], [8.118, 9.395, 21.793], [0.392, 4.076, 18.368], [0.015, 0.635, 23.796], [4.494, 2.458, 18.04], [6.703, 0.639, 22.278], [4.264, 0.562, 19.77], [5.588, 2.388, 21.985], [6.698, 7.639, 22.276], [1.671, 2.41, 18.241], [4.105, 2.128, 11.225], [0.181, 8.848, 10.025], [0.046, 2.022, 11.614], [8.398, 2.25, 15.956], [8.987, 5.985, 15.597], [0.242, 5.204, 13.852], [2.132, 8.102, 16.649], [5.037, 9.338, 14.584], [1.2, 9.348, 18.678], [1.242, 0.218, 16.605], [3.361, 6.379, 16.063], [0.838, 0.416, 14.456], [0.461, 0.986, 9.523], [7.872, 7.832, 14.291], [7.363, 6.234, 12.148], [9.442, 7.776, 19.51], [8.243, 9.376, 16.08], [4.177, 7.74, 19.444]]}, "structure_after_r2SCAN": {"cell_angstrom": [10.5, 10.5, 29.0], "elements": "O O O Si O Si O Si O O O Si Si O Si O Si O O Si O O O Si Si O O O Si Si O Si O Si O Si O Si O Si O O Si O Si O O O O Si O O O O O O O O O O Si O Si O Si O O O O O Si O Hf Hf O Hf O O O O O O Hf O Hf Hf O Hf O Hf O O O O O Hf Hf Hf O O Hf O Hf O O O O Hf Hf O O O Hf O O O Hf O O Hf O O O Hf O O O O O O Hf O Hf O O O Hf O O Hf O O Hf O Sr O Sr Sr Sr O O Y O O Y Y O O O O Y O", "tags": "111010011010001111101001000000111001010101100100101101010011110010001110222112122122121111221112111212121121212122121122212221212111212212121221111111111111111111", "positions_angstrom": [[2.325, 5.547, 9.676], [6.249, 3.644, 11.17], [4.484, 0.293, 9.739], [3.048, 6.274, 8.434], [2.466, 5.887, 12.376], [3.704, 4.766, 5.969], [3.866, 1.414, 7.479], [5.2, 9.055, 11.35], [6.275, 8.38, 12.505], [5.513, 8.206, 5.354], [3.184, 9.82, 14.788], [8.765, 9.824, 6.287], [5.03, 0.634, 8.296], [2.208, 0.648, 5.53], [1.238, 3.789, 14.64], [4.867, 10.331, 12.28], [5.66, 7.341, 8.999], [4.028, 7.235, 13.985], [8.231, 1.815, 9.926], [8.962, 6.721, 6.478], [2.027, 5.531, 17.687], [8.94, 5.704, 7.758], [10.147, 10.12, 5.442], [0.882, 5.81, 12.424], [7.987, 1.631, 8.274], [7.657, 6.452, 5.508], [0.04, 3.918, 8.915], [5.44, 9.821, 7.405], [5.764, 9.775, 5.798], [8.961, 4.293, 8.554], [2.051, 3.051, 10.519], [7.705, 7.597, 12.582], [0.453, 9.982, 12.232], [3.611, 1.467, 5.879], [2.461, 5.691, 5.366], [3.836, 6.704, 12.5], [8.666, 0.412, 7.477], [2.708, 9.44, 16.313], [1.766, 6.825, 7.613], [0.585, 9.957, 9.04], [6.324, 6.992, 7.552], [8.217, 4.381, 9.969], [6.199, 5.32, 11.272], [6.371, 1.542, 8.346], [6.106, 6.777, 5.946], [9.388, 9.891, 17.664], [8.414, 3.063, 7.624], [5.112, 5.533, 5.543], [2.687, 4.349, 14.981], [1.471, 6.856, 6.004], [6.043, 8.602, 9.96], [8.726, 8.462, 11.634], [4.819, 0.511, 5.202], [4.915, 5.516, 12.211], [8.879, 8.308, 6.883], [5.893, 5.963, 9.827], [3.632, 4.993, 7.59], [3.628, 3.132, 5.557], [0.354, 7.329, 12.358], [1.215, 2.381, 13.793], [10.34, 8.656, 11.583], [3.972, 7.934, 11.428], [1.202, 9.896, 5.949], [1.726, 8.403, 5.469], [7.812, 3.094, 10.928], [1.096, 9.805, 7.553], [4.09, 7.516, 8.633], [7.354, 10.024, 5.47], [8.49, 2.864, 12.323], [0.336, 4.919, 11.201], [1.266, 4.323, 9.973], [10.402, 6.494, 5.736], [4.353, 9.098, 23.082], [9.609, 9.094, 23.094], [5.499, 0.345, 23.516], [3.204, 9.131, 19.405], [4.479, 3.833, 19.727], [0.573, 2.093, 21.698], [4.71, 5.374, 17.699], [5.825, 5.597, 21.697], [5.495, 3.848, 23.511], [7.293, 5.472, 17.764], [4.349, 5.595, 23.082], [8.355, 2.094, 21.511], [5.896, 0.417, 17.884], [1.69, 0.345, 21.98], [7.197, 3.831, 19.853], [0.708, 7.233, 17.826], [9.873, 2.097, 17.795], [8.647, 5.641, 19.378], [0.576, 9.095, 21.699], [8.35, 5.597, 21.51], [2.002, 0.445, 19.883], [1.934, 3.935, 19.788], [5.528, 7.513, 16.116], [1.685, 7.344, 21.976], [5.89, 3.782, 18.324], [3.363, 2.047, 19.374], [7.206, 7.226, 19.826], [3.059, 0.35, 23.455], [0.609, 0.454, 18.284], [0.252, 7.34, 23.509], [3.254, 5.576, 19.37], [5.495, 7.346, 23.513], [9.523, 0.15, 14.772], [10.699, 3.683, 15.896], [8.313, 0.346, 23.473], [6.024, 7.147, 18.003], [4.35, 2.095, 23.084], [1.986, 7.159, 19.845], [3.098, 5.592, 21.493], [9.741, 0.413, 19.858], [1.686, 3.843, 21.977], [3.104, 9.106, 21.494], [6.963, 8.98, 17.947], [5.83, 9.098, 21.702], [8.57, 2.077, 19.41], [9.72, 3.822, 19.627], [3.056, 3.847, 23.45], [9.607, 2.091, 23.094], [0.57, 5.592, 21.694], [10.052, 7.626, 16.258], [8.31, 7.346, 23.467], [6.941, 3.846, 21.993], [0.252, 3.842, 23.512], [7.216, 2.181, 17.751], [3.103, 2.093, 21.493], [6.49, 0.023, 15.862], [3.056, 7.347, 23.445], [7.157, 0.42, 19.688], [8.505, 9.204, 19.367], [9.983, 5.479, 17.803], [9.604, 5.592, 23.093], [3.933, 9.724, 17.353], [8.309, 3.845, 23.467], [8.359, 9.103, 21.512], [0.633, 3.779, 18.109], [0.256, 0.342, 23.514], [4.734, 2.163, 17.786], [6.945, 0.347, 21.997], [4.51, 0.263, 19.501], [5.829, 2.096, 21.703], [6.94, 7.346, 21.994], [1.917, 2.124, 17.974], [4.118, 2.021, 11.286], [0.298, 8.673, 9.949], [0.063, 1.964, 11.558], [8.574, 2.02, 15.67], [9.104, 5.703, 15.482], [0.421, 5.032, 13.78], [2.332, 7.845, 16.389], [5.233, 9.146, 14.513], [1.447, 9.072, 18.426], [1.42, -0.051, 16.375], [3.578, 6.111, 15.876], [1.067, 0.222, 14.244], [0.353, 0.875, 9.523], [8.087, 7.584, 14.137], [7.462, 6.072, 11.997], [9.679, 7.494, 19.261], [8.499, 9.133, 15.852], [4.412, 7.463, 19.161]]}, "run_times": ["melt and quench of 2 cells with the learned potential PET-MAD, 64 runs (162 atoms): 1,998 to 7,492 s each on 4 vCPUs (AMD EPYC, Intel Xeon).", "r²SCAN relaxation, 128 runs (162 atoms): 122 to 1,138 s each on 16 vCPUs (AMD EPYC, Intel Xeon).", "HSE06 single point, 4 runs (162 atoms): 464 to 1,174 s each on 16 vCPUs (AMD EPYC, Intel Xeon)."]}